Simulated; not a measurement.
{"formula": "CoFeO(BO3)", "space_group": "Pnma", "property": "a calculation that gave no result", "of": {"calculation": "magnetocrystalline anisotropy", "settings": {"functional": "r2SCAN", "self-consistent": false}}, "method": {"name": "magnetocrystalline anisotropy, for the crystal as relaxed in r²SCAN+U (U = 2.3 eV on Co and 2.5 eV on Fe)", "program": "dft"}, "notes": ["The remaining notes are on the crystal's structure and ground state.", "In our tests on oxides, the gap in r²SCAN with a U missed measured ones by 0.5 eV on average, and was about as often too wide as too narrow.", "r²SCAN+U can choose the wrong magnetic order, or give one to a crystal that really has none."], "caution": "The crystal's structure or ground state is in some doubt; see the notes after the results.", "structure": {"cell": {"a": 9.334, "b": 3.114, "c": 9.394}, "sites": [["Co", "4c", 0.1015, 0.25, 0.1855], ["Fe", "4c", 0.1174, 0.25, 0.5679], ["B", "4c", 0.1682, 0.25, 0.8708], ["O", "4c", 0.0077, 0.25, 0.3837], ["O", "4c", 0.0243, 0.25, 0.8703], ["O", "4c", 0.2426, 0.25, 1.0001], ["O", "4c", 0.2447, 0.25, 0.7436]], "relaxed_in": "r²SCAN+U (U = 2.3 eV on Co and 2.5 eV on Fe)", "starting_structure": "a calculated one from the Alexandria database"}, "ground_state": {"method": "r²SCAN+U", "program": "dft", "energy_above_hull_meV_per_atom": 25, "magnetic_order": "ferrimagnetic"}, "notes_on_the_results": {"notes": ["The anisotropy is not settled, since the spins' response to spin–orbit coupling comes out unstable. An unstable response may be the method's fault, or the calculated collinear order may be no minimum.", "The remaining notes are on the crystal's structure and ground state.", "In rougher runs, whose k-points may differ, another magnetic order lies only 1.4 meV per Co or Fe atom above the one that is given, and has a gap in r²SCAN+U that is about 0.4 eV wider."]}, "run_times": {"this_calculation": ["r²SCAN single point with force-theorem magnetic anisotropy, stopped by an error, 3 runs (28 atoms, 32 k-points, spin-polarised): 49 to 93 s each on 16 vCPUs (AMD EPYC), summing to 3.2 min."]}}